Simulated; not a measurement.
{"formula": "BaCoIn4", "space_group": "Pmma", "property": "relaxed structure and formation energy", "method": {"name": "r²SCAN", "program": "dft", "known_error": "On magnetic metals in our tests, it missed measured formation enthalpies by 0.08 eV per atom and volumes by 2% on average. Its competing phases and elements may have used any of our builds. Put on one zero, their energies agreed within 0.13 meV per atom in nine of ten, but about one magnetic run in fifty ended in another state."}, "notes": ["A learned potential took the relaxation's first steps, and DFT finished it. No distortion of lower symmetry was looked for, except any that an order of spins or orbitals brings, so the crystal may be unstable against one.", "The hull is built from a list of measured and predicted phases of these elements, in the same method. Most of those were relaxed by a learned potential and then loosely by DFT, which in a few left the potential's cell as it was.", "In our tests the cohesive energies of 22 transition metals missed by 0.4 eV per atom on average, and a compound carries its elements' errors in proportion.", "The states at the Fermi level are averaged over about 0.1 eV.", "A label such as In1 counts that element's sites, in the structure's order.", "Our list of phases has no other structure of this formula, so none was compared.", "r²SCAN puts the magnetic metals Cr, Fe and Co too low in energy beside many of their compounds, so one that has been made can seem unstable, most of all where that element is among its competing phases. In our tests, the formation energies of CoSb, Co₂P, Zr₂Co, HfCo₂, FeGe, FeSi and Cr₃Si lay about 0.1 to 0.2 eV per atom above measured ones, but those of Pt's alloys with Cr or Fe (CrPt₃, FePt, FePt₃ and Fe₃Pt) lay about as far below."], "caution": "Some of these results are doubtful; see the notes after them.", "structure": {"cell": {"a": 8.6, "b": 4.341, "c": 8.121}, "sites": [["Ba", "2e", 0.25, 0, 0.4014], ["Co", "2e", 0.25, 0, 0.8327], ["In", "2a", 0, 0, 0], ["In", "2f", 0.25, 0.5, 0.0582], ["In", "4j", 0.0729, 0.5, 0.7165]], "relaxed_in": "r²SCAN", "before_relaxation": {"source": "a calculated one from the Open Quantum Materials Database", "space_group": "Pmma", "cell": {"a": 8.709, "b": 4.362, "c": 8.122}, "sites": [["Ba", "2e", 0.25, 0, 0.3942], ["Co", "2e", 0.25, 0, 0.8313], ["In", "2a", 0, 0, 0], ["In", "2f", 0.25, 0.5, 0.052], ["In", "4j", 0.0736, 0.5, 0.7107]]}}, "values": {"formation_energy_eV_per_atom": -0.265, "energy_above_hull_meV_per_atom": 163, "cohesive_energy_eV_per_atom": 2.99, "band_gap_eV": 0.0, "states_at_fermi_level_per_eV_per_atom": 0.39, "unenhanced_sommerfeld_coefficient_mJ_per_K2_per_mol_of_atoms": 0.93, "density_g_per_cm3": 7.18, "volume_Å3_per_atom": 25.27, "magnetic_order": "antiferromagnetic", "kind_of_order_is_decided_in_this_method": true, "net_moment_μB_per_formula_unit": 0.0, "dimensions_of_bonding": 3, "is_polar": false, "nearest_neighbours_Å": {"Co–In": 2.54, "Ba–Co": 3.5}, "neighbours": {"Ba": "1 Co at 3.50 Å and 12 In at 3.53 to 3.90 Å", "Co": "8 In (2 at 2.54, 4 at 2.81 and 2 at 2.84 Å) and 1 Ba at 3.50 Å", "In1": "2 Co at 2.54 Å (180° apart), 8 In (4 at 3.09 and 4 at 3.23 Å) and 2 Ba at 3.90 Å", "In2": "2 Co at 2.84 Å, 8 In (4 at 3.09, 2 at 3.17 and 2 at 3.33 Å) and 2 Ba at 3.53 Å [distorted cuboctahedron]", "In3": "2 Co at 2.81 Å, 5 In at 3.05 to 3.33 Å and 4 Ba (2 at 3.65 and 2 at 3.69 Å)"}, "lowest_mixture_of_other_formulas": [{"formula": "BaIn4", "space_group": "I4/mmm", "share_of_atoms": 0.833, "formation_energy_eV_per_atom": -0.513, "structure_is_from": "the Materials Project"}, {"formula": "Co", "share_of_atoms": 0.167}], "energy_above_that_mixture_meV_per_atom": 163}, "notes_on_the_results": {"notes": ["The formation energy is relative to bcc Ba, ferromagnetic fcc Co (lower in r²SCAN than its usual form) and tetragonal In.", "The relaxed crystal is itself among the listed phases, one built by analogy with a form of BaIrIn₄.", "Only some starts reach its moments, and DFT often gives such a metal moments that the real one lacks, so this one's may not be real."]}, "run_times": {"relaxation_and_ground_state": ["The learned potential PET-OMat, first guess at the structure, which DFT may not use (12 atoms): 12 s on 4 vCPUs (AMD EPYC).", "r²SCAN single point, 5 runs (12 atoms): from 19 s (160 k-points, light settings) to 46 s (32 k-points, spin-polarised) on 4 vCPUs (Intel Xeon), summing to 2.5 min.", "r²SCAN single point, 14 runs: from 10 s (12 atoms, 160 k-points, spin-polarised, light settings) to 67 s (24 atoms, 96 k-points, spin-polarised, light settings) on 16 vCPUs, summing to 5.2 min.", "r²SCAN relaxation, 6 runs: from 13 s (12 atoms, 300 k-points, 4 steps) to 25 s (12 atoms, 144 k-points, spin-polarised, 5 steps) on 16 vCPUs (AMD EPYC), summing to 1.9 min.", "r²SCAN single point with band energies (24 atoms, 150 k-points, bands at 95 k-points, spin-polarised): 1.7 min on 16 vCPUs (AMD EPYC).", "Together these used 2.5 vCPU-hours."]}}